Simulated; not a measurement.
{"formula": "Ba2GaSnN", "space_group": "P2_1/m", "property": "band gap", "method": {"name": "HSE06, without phonons or spin–orbit coupling, but for the values that name the coupling", "program": "dft", "known_error": "In our tests on 27 semiconductors to which it gave under 1 eV, HSE06 missed the measured gap by 0.2 eV on average."}, "notes": ["HSE06's band edges were sought on its k-mesh, at points where the ground state's bands lie at or near their edges, and where its own levels pointed to a narrower gap. So a place that symmetry doesn't fix is usually taken from those bands, and is only rough.", "The change that spin–orbit coupling makes to the gap is from HSE06 made self-consistent with it.", "Coordinates of k are in the reciprocal axes of the conventional cell."], "caution": "The crystal's structure or ground state is in some doubt; see the notes after the results.", "values": {"band_gap_eV": 0.11, "gap_type": "indirect", "valence_top_at": "Γ", "conduction_bottom_at": "near k = (0.5, 0.47, −0.5)", "least_direct_gap_eV": 0.64, "least_direct_gap_at": "Γ", "band_gap_with_spin_orbit_eV": 0.1, "least_direct_gap_with_spin_orbit_eV": 0.64}, "structure": {"cell": {"a": 7.396, "b": 4.38, "c": 9.488, "beta": 109.2}, "sites": [["Ba", "2e", 0.1926, 0.25, 0.3743], ["Ba", "2e", 0.199, 0.25, 0.9641], ["Ga", "2e", 0.5517, 0.25, 0.7611], ["Sn", "2e", 0.6641, 0.25, 0.2978], ["N", "2e", 0.8201, 0.25, 0.8319]], "relaxed_in": "r²SCAN+rVV10", "starting_structure": "a calculated one, made by putting other elements into a structure from the Materials Project or the Crystallography Open Database and relaxing it with the learned potential PET-OMat"}, "ground_state": {"method": "r²SCAN+rVV10", "program": "dft", "energy_above_hull_meV_per_atom": 0, "band_gap_eV": 0.0, "band_gap_with_spin_orbit_eV": 0.0, "magnetic_order": "none"}, "notes_on_the_results": {"notes": ["The remaining notes are on the crystal's structure and ground state.", "The ground state's bands, in r²SCAN+rVV10, touch or overlap only slightly, and that functional can close a real gap."]}, "run_times": {"this_property": ["HSE06 single point with band energies, 10 runs (10 atoms): from 14 s (18 k-points, bands at 8 k-points) to 26 s (45 k-points, bands at 14 k-points) on 16 vCPUs (AMD EPYC), summing to 3.5 min.", "HSE06+SOC single point with band energies, 2 runs (10 atoms, 45 k-points): 87 s (bands at 1 k-point) and 2.0 min (bands at 7 k-points) on 32 vCPUs (AMD EPYC).", "Together these used 2.8 vCPU-hours."]}}